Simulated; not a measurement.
{"formula": "CuCdF6", "space_group": "R-3", "property": "Bader charges", "method": {"name": "r²SCAN, with Bader's analysis of the density", "program": "our DFT code", "known_error": "In our tests on over 100 crystals, our DFT code's and VASP's mean charges of an element differed by 0.01 e in the median, and by about 0.3 e at most, in perchlorates, where our DFT code's match a calculation with all the electrons."}, "notes": ["A Bader charge is not an oxidation state: in a salt it's usually smaller, and in an alloy it also counts how the atoms share the space.", "Our own script averages the atoms' charges, and gives any maximum of the density on a bond between two like atoms of a non-metal or metalloid to those atoms.", "Electrons between the atoms, as in an electride, count as an atom's unless the density has a maximum there.", "The remaining notes are on the crystal's structure and ground state.", "Without a U, r²SCAN can turn an insulating oxide or halide with moments into a metal.", "r²SCAN can give a metal moments that are too large, or that the real one lacks, and can choose the wrong order."], "caution": "The crystal's structure or ground state is in some doubt; see the notes after the results.", "structure": {"cell": {"a": 5.04, "c": 13.968}, "sites": [["Cu", "3a", 0, 0, 0], ["Cd", "3b", 0, 0, 0.5], ["F", "18f", -0.0032, 0.2933, 0.076]], "relaxed_in": "r²SCAN", "starting_structure": "a calculated one from the Alexandria database"}, "values": {"mean_charges_e": {"Cu": 1.84, "Cd": 1.62, "F": -0.58}, "mean_basin_volumes_Å3": {"Cu": 6.4, "Cd": 13.8, "F": 13.7}}, "ground_state": {"method": "r²SCAN", "program": "our DFT code", "energy_above_hull_meV_per_atom": 53, "magnetic_order": "ferromagnetic"}, "notes_on_the_results": {"notes": ["The remaining notes are on the crystal's structure and ground state.", "A distortion to a lower symmetry strains the crystal by up to 2.2% and shifts atoms by up to 0.03 Å, which is averaged out in the structure that is given."]}, "run_times": {"this_property": ["Our DFT code, r²SCAN single point with Bader charges (16 atoms, 420 k-points, spin-polarised): 2.6 min on 16 vCPUs (Intel Xeon)."]}}